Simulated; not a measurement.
{"formula": "BiCu3S3", "space_group": "P2_12_12_1", "property": "the optical frequencies, with the atoms that move in each", "method": {"name": "lattice dynamics at Γ, starting from the crystal as relaxed in BLYP", "program": "our DFT code", "run_in": "BLYP", "as_run": ["Our DFT code calculated the vibrations at Γ by perturbation theory in BLYP, for the relaxed crystal."], "in_general": "The harmonic frequencies at the zone centre of the primitive cell are calculated in the ground state's own method and magnetic order, for a metal or an insulator. They leave out the longitudinal shift, anharmonicity and the rest of the zone, so they can't show that a crystal is stable. Against 15 or more crystals' measurements, r²SCAN's and HSE06's highest frequency was typically 2 or 3% off, more if soft. Our DFT code gives the force constants, or VASP the forces on displaced atoms, from which our own scripts take them. The scripts impose the crystal's symmetry and the acoustic sum rule, and find the modes."}, "notes": ["Our DFT code calculated the vibrations at Γ by perturbation theory in BLYP, for the relaxed crystal."], "structure": {"cell": {"a": 7.01, "b": 8.607, "c": 10.475}, "sites": [["Bi", "4a", 0.1373, 0.2292, 0.2709], ["Cu", "4a", 0.0192, 0.571, 0.546], ["Cu", "4a", 0.0954, 0.1792, 0.5927], ["Cu", "4a", 0.1604, 0.3504, 0.9038], ["S", "4a", 0.0683, 0.7998, 0.4328], ["S", "4a", 0.0842, 0.841, 0.048], ["S", "4a", 0.0951, 0.5508, 0.7638]], "relaxed_in": "BLYP", "starting_structure": "a measured one from the Crystallography Open Database"}, "values": {"lowest_optical_vibration_at_Γ_in_cm⁻¹": 27, "highest_vibration_at_Γ_without_the_longitudinal_shift_in_cm⁻¹": 303}, "notes_on_the_results": {"notes": ["Optical vibrations at Γ in cm⁻¹, each with the element that has the largest share of its kinetic energy: 27 (63% Bi), 36 (62% Cu), 37 (52% Bi), 39 (53% Cu), 40 (47% Cu), 44 (68% Bi), 44 (43% Bi), 46 (68% Bi), 47 (46% Cu), 48 (47% Cu), 50 (50% Cu), 51 (62% Bi), 52 (62% Cu), 52 (57% Cu), 53 (55% Cu), 55 (69% Cu), 61 (76% Cu), 61 (74% Cu), 67 (69% Cu), 68 (48% Bi), 69 (70% Cu), 69 (88% Cu), 69 (60% Cu), 71 (91% Cu), 72 (72% Cu), 74 (95% Cu), 76 (89% Cu), 80 (91% Cu), 81 (94% Cu), 82 (92% Cu), 83 (80% Cu), 89 (90% Cu), 91 (94% Cu), 91 (75% Cu), 92 (90% Cu), 101 (93% Cu), 104 (86% Cu), 104 (64% Cu), 108 (64% Cu), 108 (87% Cu), 120 (91% Cu), 127 (81% Cu), 130 (87% Cu), 131 (89% Cu), 131 (86% Cu), 187 (74% S), 192 (80% S), 202 (79% S), 209 (77% S), 211 (85% S), 212 (86% S), 220 (81% S), 222 (87% S), 226 (78% S), 227 (84% S), 228 (79% S), 229 (74% S), 230 (80% S), 232 (77% S), 234 (81% S), 242 (88% S), 246 (88% S), 250 (87% S), 250 (89% S), 255 (92% S), 255 (84% S), 257 (89% S), 260 (88% S), 260 (88% S), 267 (90% S), 268 (95% S), 273 (89% S), 274 (94% S), 276 (89% S), 276 (87% S), 278 (89% S), 281 (94% S), 286 (88% S), 288 (89% S), 301 (90% S), 303 (91% S). In a polar crystal these are the transverse frequencies.", "Each element's frequency in cm⁻¹, if one of its atoms moved in every primitive cell, all in step, with the other atoms held, as a root mean square over sites and directions: Bi 92, Cu 113 and S 233. The root mean square of all the frequencies at Γ, with the three acoustic ones as zero, is 173 cm⁻¹."]}, "run_times": {"this_calculation": ["Our DFT code, BLYP DFPT Γ-point phonons with their ground state, 2 runs (28 atoms): 3.8 min (54 k-points) and 11 min (144 k-points) on 16 vCPUs (AMD EPYC)."]}}